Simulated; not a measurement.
{"step": "SiBr2CH3* → CH3* + SiBr2*", "face": "C49-TiSi₂(021)", "about": "Part of a network of reactions for the thermal atomic layer deposition of TiSi2 on itself. The slab was cut from the crystal at rev-vdW-DF2's lattice (a = 3.537, b = 13.585, c = 3.572 Å), and is 8.6 Å thick, with its lowest 56% of atoms held and Si outermost. In rev-vdW-DF2 it had the lowest surface energy, by only 0.1%, of 34 endings of 9 low-index faces that aren't polar, each in its smallest cell, at chemical potentials midway between those of the film's equilibria with its two neighbouring solids. In rev-vdW-DF2's tests of this slab with Cl, CO and an adatom, a finer k-mesh than the energies' moved an energy of adsorption by up to 0.010 eV (0.7%), a wider cell (where the site was the same) by 0.01 eV (0.8%), and more held layers by 0.04 eV (3.3%), where the percentages are of those energies' mean size. By rev-vdW-DF2's static energies this ending would take up more Si even at the film's Si-poor limit, so a lone fragment here binds to a face that would probably be partly covered. The solid TiSi2 of a cycle's reactions is the usual form, against which this one's static energy is -0.015 eV an atom in rev-vdW-DF2. The film is taken to be this form of the crystal, though it may grow in another, or be amorphous.", "method": "Plane-wave PAW DFT in our DFT code. rev-vdW-DF2 made the structures and vibrations, from starts that learned potentials proposed, and r²SCAN+rVV10, optB88-vdW and RPBE are single points on those structures. optB88-vdW is close kin to rev-vdW-DF2, so their agreement shows little, and RPBE has no dispersion, so it binds large fragments too weakly. A star marks what is adsorbed. Each fragment is alone in its cell on a clean face, where a film that grows is crowded and rough. Energies are electronic, with no zero-point energy unless they say so. The slab is Ti30Si60, with its lowest 50 atoms held, in a cell of 1.36 nm² by 25 Å, with a dipole correction. Its k-mesh is 2×2 shifted for structures and 3×3 for energies, which are extrapolated from a Gaussian smearing of 0.2 eV. Each energy had a search for lower electronic states. rev-vdW-DF2's also tested for a magnet, and the other methods have spin only where it found one. Wavenumbers are with the slab held still, so by the reduced mass the stretch of a bond to one of its atoms is too low, by up to about half where that atom is much the lighter. Reactants and products are each at their lowest found, and apart, from runs that aren't among those timed here. Atoms count as bonded within 1.22 times the sum of their covalent radii plus 0.1 Å, and hollows of different stacking aren't told apart.", "search": "The learned potential PET-MAD began 18 scans and 40 guesses with the bonds half made, and refined the lowest, which it also tried at 24 other places. Another learned potential climbed from 32 copies of the lowest tops. DFT tried 2 of the lowest paths, and a lower one may exist. Moves between sites and conformers are taken to be faster than the step. One calculator jumped between all these structures, which is the likely cause of any warning on its trajectory's energy.", "known_errors": ["Against 15 barriers of small molecules on Ru, Rh, Ir and NiAl, derived from measurements (three are those of functionals that match molecular beams, one of them RPBE), the mean absolute error was 0.41 eV (46% of the mean size) in rev-vdW-DF2, 0.50 (55%) in r²SCAN+rVV10, 0.35 (39%) in optB88-vdW and 0.16 (18%) in RPBE. On average rev-vdW-DF2 put the 7 from the gas 0.56 eV (77%) too low, the 5 splittings on the surface 0.29 eV (31%) too low and the 3 recombinations 0.28 eV (22%) too high. In rev-vdW-DF2, 29 differences between them of over 0.2 eV (0.87 on average) were 58% off, and 86% had the right sign. So rev-vdW-DF2 missed our pass mark (0.2 eV and 25%, with differences under 50% off and 85% right in sign). RPBE met it. Trends between faces are barely tested. No measured case had a halogen, a precursor or a large ligand, or was on Mo or a silicide.", "A random 162 steps were searched again on PET-MAD alone, about three times as hard and from another seed. In rev-vdW-DF2 its top was over 0.1 eV lower (about 14% of a typical barrier) in 24, and that much higher in 11. Only 10 of the lower ones were converged saddles that lead to the products, and those were at most 0.5 eV lower.", "As a test of the program alone, VASP made r²SCAN+rVV10 single points on the same structures for 1099 steps of smaller fragments without spin. Its barriers differed from our DFT code's by a mean 0.004 eV (0.6% of their mean size), and by at most 0.03."], "outcome": "The top is a saddle that was converged on DFT's forces, with a negative curvature along its mode. DFT relaxations from its two sides gave the structures before and after it. Those could stop at 0.05 eV/Å, so either may be a shelf and no true minimum.", "reaction_energy_eV": {"rev-vdW-DF2": -0.29, "r²SCAN+rVV10": -0.36, "optB88-vdW": -0.18, "RPBE": -0.21, "range": "0.18 eV, 69% of their mean size (0.18 eV without RPBE)", "signs": "agree"}, "in_rev-vdW-DF2": {"apart": {"SiBr2CH3*": "Si to 1 Si", "SiBr2*": "Si to 2 Si", "CH3*": "C to 1 Si; H to 1 Ti"}, "along_the_path": {"before": {"eV_against_the_top_on_the_structures_mesh": -1.53, "parting_C1–Si5_Å": 1.87, "bonded": "Si to 1 Si"}, "top": {"eV_against_the_top_on_the_structures_mesh": 0.0, "parting_C1–Si5_Å": 2.18, "bonded": "C to 1 Si; Si to 2 Si"}, "after": {"eV_against_the_top_on_the_structures_mesh": -1.74, "parting_C1–Si5_Å": 4.39, "bonded": "C to 1 Si and 1 Ti; H to 1 Ti; Si to 2 Si"}}, "at_the_top": {"bonds_to_the_slab_Å": {"C1–Si(s)": [2.16], "Si5–Si(s)": [2.35, 2.74]}, "own_bonds_Å": {"C1–H2": 1.12, "C1–H3": 1.12, "C1–H4": 1.11, "C1–Si5": 2.18, "Si5–Br6": 2.3, "Si5–Br7": 2.27}, "bader_charge_e": -0.54, "bader_charges_e": {"C1": -0.81, "H2": 0.09, "H3": 0.01, "H4": 0.1, "Si5": 1.32, "Br6": -0.63, "Br7": -0.63}, "work_function_eV": {"clean": 4.95, "with_it": 4.8}, "largest_move_of_a_slab_atom_Å": 0.31, "wavenumbers_cm-1": "226i 26 38 55 67 82 128 174 219 280 335 351 392 577 674 1189 1312 1400 2731 2811 2886", "structure_Å": "C1 0.00 0.00 1.30; H2 0.62 -0.92 1.21; H3 0.64 0.90 1.14; H4 -0.19 -0.01 2.39; Si5 -2.09 0.63 1.38; Br6 -1.63 2.39 2.79; Br7 -2.94 -0.91 2.81; Si(s) -0.80 -0.88 -0.51; Si(s) -3.37 1.48 -0.40"}}, "run_times": ["a search for a fragment's poses with the learned potential PET-MAD (97 atoms): 377 s on 16 vCPUs (AMD EPYC).", "a search for a step's saddles with the learned potential PET-MAD (97 atoms): 2,255 s on 16 vCPUs (Intel Xeon).", "rev-vdW-DF2 search for a saddle and its ends in our DFT code, with the learned potential PET-MAD choosing the steps, 2 runs (97 atoms): 830 to 1,945 s each on 16 vCPUs (AMD EPYC, Intel Xeon).", "rev-vdW-DF2 relaxation of a slab in our DFT code (90 atoms): 52 s on 16 vCPUs (Intel Xeon).", "rev-vdW-DF2 single point on a slab in our DFT code, with a search for lower electronic states, 3 runs (90 to 97 atoms): 31 to 283 s each on 16 vCPUs (AMD EPYC, Intel Xeon).", "r²SCAN+rVV10 single point on a slab in our DFT code, with a search for lower electronic states, 2 runs (90 to 97 atoms): 119 to 495 s each on 16 vCPUs (AMD EPYC, Intel Xeon).", "optB88-vdW single point on a slab in our DFT code, with a search for lower electronic states, 2 runs (90 to 97 atoms): 33 to 50 s each on 16 vCPUs (AMD EPYC).", "RPBE single point on a slab in our DFT code, with a search for lower electronic states, 2 runs (90 to 97 atoms): 44 to 53 s each on 16 vCPUs (AMD EPYC).", "searches for saddles and their ends with a learned potential, and not DFT (97 atoms): 28 s on one shared H100.", "rev-vdW-DF2 force constants of an adsorbate by finite differences in our DFT code, 2 runs (97 atoms): 717 to 901 s each on 16 vCPUs (Intel Xeon)."]}